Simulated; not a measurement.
{"material": "amorphous SiO₂/largely crystalline HfO₂ with an oxide layer of U", "family": "dipole layers between amorphous silica and largely crystalline hafnia", "design": {"dopant": "U", "codopant": null, "share": 50}, "added_cations_1e14_per_cm2": {"U": 7.26}, "method": "Learned potentials made this structure. NEP89 quenched the two films, and PET-MAD relaxed them, and then, with every mass set to 25 u, melted the middle of the stack at 5000 K, held it at 3200 K for 4.5 ps, cooled it to 1400 K in 9 ps and then to 100 K, and relaxed it. r²SCAN in our DFT code at 500 eV (PAW, Γ point, dipole correction) then relaxed it for up to 12 steps, towards 0.12 eV/Å. Atoms tagged 0 stayed where the potentials put them, and those tagged 2 moved as one body. The undoped stacks' and crystalline oxides' values were calculated beforehand in our DFT code, with the same PAW files. A threshold shift is the vacuum step of a blank, which is the same stack with a layer of HfO₂, less this stack's.", "check_against_measurements": {"summary": "This method missed its check against measured shifts twice. At first, against the stack with no layer, only three of La, Al, Y, Mg and Sc had the right sign, where four were asked. The blank was brought in after that, and Ti, Ta, Sr and three lanthanides were tried, the last with Y standing in for them in the melt. Differences between layers were then 0.32 V off (root mean square), where 0.25 was allowed and predicting no change gives 0.44. Against the blank, ten of the 11 shifts were too negative, and two of the three measured as positive weren't reproduced. The most negative shift was about twice the largest reported for it, and for the four new elements with negative measured shifts, differences were no better than predicting none. So the check supports a large change's direction, and not its size. Most measured doses are unknown, and two values are inferred from abstracts. The other elements, and the gap, thickness and energy, are unchecked.", "properties": {"threshold shift": {"bar": "missed, with differences between layers 0.32 V off, where 0.25 was allowed and predicting no change gives 0.44, and two of three measured positive shifts not reproduced", "least_change_taken_as_resolved": "0.75 V"}}}, "limits": "There is no silicon channel, gate metal or fixed charge, and the layer was put at the interface by hand. The potentials have no explicit long-range electrostatics. PET-MAD's energies favour large dipoles more than r²SCAN's do, so it probably exaggerates differences between layers. The slab's free faces can set its gap. The melt's height is fixed by an assumed volume for each oxide, which the added thickness mostly repeats.", "zero_of_the_shifts": "The blank only adds HfO₂ to HfO₂, which should shift nothing, yet its vacuum step lies 0.26 ± 0.05 V from that of the stack with no layer, for an unknown cause. So the zero of these shifts is unsure by about that much, and those from the blank were mostly more negative than the measured ones.", "cells": 119, "threshold_shift_V": {"mean": -0.264, "standard_error": 0.067}, "added_thickness_angstrom": {"mean": 4.166, "standard_error": 0.024}, "slab_gap_r2SCAN_plus_HSE06_opening_eV": {"mean": 2.725, "standard_error": 0.082}, "energy_per_cation_from_crystalline_oxide_eV": {"mean": 0.264, "standard_error": 0.035}, "single_cells_shifts_V": [0.35, -0.92, 0.48, -0.71, -0.27, -0.15, -0.61, -0.78, -0.79, -0.17, -1.01, -0.89, -0.18, -0.03, -0.12, -0.67, -0.38, 0.8, -0.17, -1.05, -0.89, -0.14, -0.5, -0.36, -0.16, -1.21, -1.42, -0.68, -1.1, 0.07, -0.44, -0.36, 1.46, 0.15, -0.01, -0.37, 0.01, -1.85, -0.63, -0.4, 0.93, 0.17, -1.42, -0.45, 1.06, -0.34, -0.44, 1.36, -0.47, -0.77, -0.12, 0.26, 0.18, 1.74, -1.0, 0.4, 0.08, 0.46, 0.77, -0.71, 0.03, -0.1, 0.6, -0.55, -0.8, -0.07, -1.4, 0.91, 0.01, 0.14, -0.37, -1.35, -0.64, -1.82, -0.73, -0.4, -1.17, 0.6, -0.41, -0.69, -0.18, 0.46, -0.62, 0.21, 1.77, 0.76, -0.52, -1.06, -0.88, -0.31, -0.59, -1.17, -1.06, -1.01, -2.16, 0.23, -0.09, 1.16, -0.36, 0.1, 0.17, 0.26, -0.95, -0.36, 0.1, 0.28, -0.24, 1.04, 0.14, -0.21, -0.39, 0.04, 0.62, -1.29, -0.92, -0.94, -0.23, 0.63, -1.26], "report": "Means over 119 cells, each ± its standard error. Learned potentials melted, quenched and relaxed them, and r²SCAN relaxed their middles further.\nLeft out: 8 because the gap was under 0.2 eV; 1 because an atom of the melt reached an outer face.\nThreshold shift from the blank: −0.26 ± 0.07 V. Single cells scatter by 0.73 V, with quartiles of −0.75, −0.34 and +0.15 V.\nThat is a dipole of −0.10 ± 0.02 D for each added cation, counted positive where the hafnia's side is positive.\nFrom the stack with no layer, the shift would be −0.00 ± 0.07 V. The check against measurements didn't settle which zero is better.\nFormal ionic charges on the same atoms, with no electronic screening, would give −0.56 ± 0.44 V from the blank.\nIn 4 of the cells, HSE06 at fixed atoms moves the shift by −0.04 ± 0.04 V. That isn't included.\nNo measured shift was compared for U.\nU: effective coordination number 4.3, with U–O bonds of 2.00 Å. Of its oxygens, 20% also bind Si and 48% Hf. Its depths have a standard deviation of 2.1 Å.\nAgainst the stack with no layer, Si–O–Si bridges change by −0.7 ± 0.2 a cell, and oxygens on just one Si by +1.6 ± 0.4. Against the blank, whose HfO₂ itself opens about two bridges, they change by +1.3 ± 0.2 and −2.5 ± 0.4.\nThickness added to the stack with no layer: +4.17 ± 0.02 Å. The melt was held 4.02 Å taller, by an assumed 55.4 Å³ for each added cation with its oxygen, so this thickness mostly repeats an input.\nGap of the whole slab: 2.73 ± 0.08 eV, against 5.08 in the blank. It is r²SCAN's mean of 1.33 eV, plus the 1.39 eV that HSE06 adds in 4 of the cells.\nIn r²SCAN the highest filled state lies 88% on O, 8% on U, with 44% in the two unmelted outer layers. In r²SCAN the lowest empty state lies 90% on U, 10% on O, with 0% in the two unmelted outer layers. A state's shares are as our DFT code divides it among the atoms, and another division would give other shares.\nEnergy to take in a cation from UO₃ (space group 19, relaxed in r²SCAN in VASP): +0.26 ± 0.04 eV. It includes what the fast quench leaves in the glass.\nr²SCAN's root mean square force on the melted atoms was 0.39 eV/Å before it relaxed them. The largest force left in a cell has a median of 0.22 eV/Å, and is at most 3.52.", "run_times": ["melt and quench of 2 cells with the learned potential PET-MAD, 64 runs (176 atoms): 2,322 to 5,152 s each on 4 vCPUs (AMD EPYC, Intel Xeon).", "r²SCAN relaxation in our DFT code, 127 runs (176 atoms): 468 to 9,899 s each on 16 vCPUs (AMD EPYC, Intel Xeon).", "HSE06 single point in our DFT code, 4 runs (176 atoms): 691 to 1,403 s each on 16 vCPUs (AMD EPYC, Intel Xeon)."]}